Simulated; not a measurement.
{"formula": "Cs5ScO4", "space_group": "Pmmn", "property": "effective masses", "method": {"name": "r²SCAN+rVV10 without spin–orbit coupling or phonons, as the bare bands' conductivity masses, averaged over each edge's carriers at 300 K", "program": "The DFT code and BoltzTraP2 26.3.1", "known_error": "We have no test on bands as narrow as its holes', whose masses depend strongly on the functional, and whose real carriers often hop as small polarons, while in our tests the electrons' masses of 12 semiconductors were 8% off HSE06's."}, "notes": ["A carrier's mass is the harmonic mean over directions.", "The distance to the next band is the least at one k-point, among the states within 0.1 eV of the edge.", "Coordinates of k are in the reciprocal axes of the conventional cell.", "The remaining notes are on the crystal's structure and ground state.", "The gap in r²SCAN+rVV10 is typically 20 to 30% too narrow, by our tests."], "structure": {"origin_choice": 2, "cell": {"a": 8.054, "b": 9.605, "c": 6.888}, "sites": [["Cs", "2a", 0.25, 0.25, 0.1441], ["Cs", "8g", 0.0114, 0.5627, 0.2604], ["Sc", "2b", 0.25, 0.75, 0.7856], ["O", "4e", 0.25, 0.5746, 0.9472], ["O", "4f", 0.5388, 0.25, 0.37]], "relaxed_in": "r²SCAN+rVV10", "starting_structure": "a calculated one from the Alexandria database"}, "values": {"electron_mass_mₑ": 0.65, "electron_masses_by_direction_mₑ": {"along a": 0.47, "along b": 0.77, "along c": 0.82}, "electron_density_of_states_mass_mₑ": 0.65, "effective_density_of_conduction_states_at_300_K_per_cm3": 1.3e+19, "conduction_bottom_at": "Γ", "distance_to_the_next_conduction_band_eV": 0.55, "hole_mass_mₑ": 3.4, "hole_masses_by_direction_mₑ": {"along a": 1.9, "along c": 3.9, "along b": 9.3}, "hole_density_of_states_mass_mₑ": 3.7, "effective_density_of_valence_states_at_300_K_per_cm3": 1.8e+20, "valence_top_at": "zone-boundary point k = (0, 0, 0.5)", "distance_to_the_next_valence_band_eV": 0.0}, "ground_state": {"method": "r²SCAN+rVV10", "program": "dft", "energy_above_hull_meV_per_atom": 57, "magnetic_order": "none"}, "notes_on_the_results": {"notes": ["The remaining notes are on the crystal's structure and ground state.", "Another structure of this formula, one built by analogy with a form of Cs₅FeO₄, in space group P2_1/c, lies 51 meV per atom below the crystal."]}, "run_times": {"this_property": ["r²SCAN+rVV10 single point with band energies, 5 runs (20 atoms, 24 k-points): from 15 s (bands at 30 k-points) to 42 s (bands at 320 k-points) on 16 vCPUs (Intel Xeon), summing to 2.3 min.", "BoltzTraP2, band interpolation and Boltzmann transport (20 atoms, 9 bands, 353 irreducible k-points): 4 s on 4 vCPUs (Intel Xeon).", "Together these used 38 vCPU-minutes."]}}